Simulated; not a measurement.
{"formula": "Bi2WO6", "space_group": "Pca2_1", "property": "infrared spectrum", "method": {"name": "r²SCAN, from the harmonic vibrations at Γ and the Born charges", "program": "dft", "known_error": "In our tests of r²SCAN on 200 measured infrared and Raman lines of 41 crystals, half of the frequencies were within 1.6% and nine in ten within 7%, soft ones worst, but no intensity was compared with a measurement."}, "notes": ["By symmetry, the optical modes are 27A2, seen in Raman spectra alone; and 26A1 + 26B1 + 26B2, seen in both Raman and infrared spectra.", "Only a few kinds of bond are examined in naming a mode's motion, so it may also stretch others.", "The lines are at their harmonic, transverse frequencies. Stability away from Γ wasn't calculated. Intensities are areas, averaged over directions and for a mole of the formula as it's written. A relative one has the largest as 100, and is null where symmetry forbids the line. Brackets give the direction of the field that is absorbed. Only the main shares of the kinetic energy are given.", "r²SCAN can greatly overstate the polar distortion of a salt of Pb or Bi, and the frequencies and the static permittivity may then be well off.", "The values leave out spin–orbit coupling."], "caution": "Some of these results are doubtful; see the notes after them.", "structure": {"cell": {"a": 5.48, "b": 16.569, "c": 5.5}, "sites": [["Bi", "4a", 0.0228, 0.0768, 0], ["Bi", "4a", 0.0242, 0.5768, 0.4917], ["W", "4a", -0.0042, 0.7503, 0.0297], ["O", "4a", 0.0701, 0.1422, 0.6092], ["O", "4a", 0.0755, 0.643, 0.0977], ["O", "4a", 0.2149, 0.7694, 0.7952], ["O", "4a", 0.2283, 0.2688, 0.8498], ["O", "4a", 0.2356, 1.0003, 0.2863], ["O", "4a", 0.2352, 0.5005, 0.7766]], "relaxed_in": "r²SCAN", "starting_structure": "a measured one from the Crystallography Open Database"}, "values": {"infrared_active_lines": 78, "strongest_line_cm-1": 700, "its_intensity_km_per_mol": 1458, "total_intensity_km_per_mol": 12630, "highest_polar_longitudinal_frequency_cm-1": 985, "lines": [{"frequency_cm-1": 36, "symmetry": "A1 (∥ c)", "relative_intensity": 0, "raman_active": true, "kinetic_energy": "Bi 88%"}, {"frequency_cm-1": 36, "symmetry": "B1 (∥ a)", "relative_intensity": 0, "raman_active": true, "kinetic_energy": "Bi 96%"}, {"frequency_cm-1": 45, "symmetry": "B2 (∥ b)", "relative_intensity": 0, "raman_active": true, "kinetic_energy": "W 49%, Bi 26%, O 25%"}, {"frequency_cm-1": 53, "symmetry": "A2", "relative_intensity": null, "raman_active": true, "kinetic_energy": "W 52%, Bi 29%, O 19%"}, {"frequency_cm-1": 56, "symmetry": "B1 (∥ a)", "relative_intensity": 9, "raman_active": true, "kinetic_energy": "Bi 44%, W 43%"}, {"frequency_cm-1": 58, "symmetry": "A2", "relative_intensity": null, "raman_active": true, "kinetic_energy": "Bi 66%, W 24%"}, {"frequency_cm-1": 62, "symmetry": "B2 (∥ b)", "relative_intensity": 15, "raman_active": true, "kinetic_energy": "Bi 83%"}, {"frequency_cm-1": 63, "symmetry": "A1 (∥ c)", "relative_intensity": 6, "raman_active": true, "kinetic_energy": "W 42%, Bi 40%, O 18%"}, {"frequency_cm-1": 64, "symmetry": "A1 (∥ c)", "relative_intensity": 3, "raman_active": true, "kinetic_energy": "O 72%, Bi 22%"}, {"frequency_cm-1": 67, "symmetry": "B2 (∥ b)", "relative_intensity": 0, "raman_active": true, "kinetic_energy": "Bi 71%, O 27%"}, {"frequency_cm-1": 69, "symmetry": "A2", "relative_intensity": null, "raman_active": true, "kinetic_energy": "Bi 99%"}, {"frequency_cm-1": 70, "symmetry": "A1 (∥ c)", "relative_intensity": 0, "raman_active": true, "kinetic_energy": "W 39%, Bi 37%, O 24%"}, {"frequency_cm-1": 74, "symmetry": "B2 (∥ b)", "relative_intensity": 0, "raman_active": true, "kinetic_energy": "O 60%, Bi 33%"}, {"frequency_cm-1": 80, "symmetry": "A2", "relative_intensity": null, "raman_active": true, "kinetic_energy": "Bi 97%"}, {"frequency_cm-1": 81, "symmetry": "B1 (∥ a)", "relative_intensity": 0, "raman_active": true, "kinetic_energy": "Bi 78%, O 16%"}, {"frequency_cm-1": 86, "symmetry": "A2", "relative_intensity": null, "raman_active": true, "kinetic_energy": "Bi 99%"}, {"frequency_cm-1": 86, "symmetry": "B2 (∥ b)", "relative_intensity": 0, "raman_active": true, "kinetic_energy": "Bi 55%, W 27%, O 17%"}, {"frequency_cm-1": 89, "symmetry": "B1 (∥ a)", "relative_intensity": 0, "raman_active": true, "kinetic_energy": "Bi 96%"}, {"frequency_cm-1": 90, "symmetry": "B2 (∥ b)", "relative_intensity": 11, "raman_active": true, "kinetic_energy": "Bi 49%, W 31%, O 20%"}, {"frequency_cm-1": 94, "symmetry": "A1 (∥ c)", "relative_intensity": 1, "raman_active": true, "kinetic_energy": "Bi 82%"}, {"frequency_cm-1": 97, "symmetry": "A1 (∥ c)", "relative_intensity": 0, "raman_active": true, "kinetic_energy": "Bi 68%, W 17%"}, {"frequency_cm-1": 104, "symmetry": "A2", "relative_intensity": null, "raman_active": true, "kinetic_energy": "Bi 91%"}, {"frequency_cm-1": 105, "symmetry": "A2", "relative_intensity": null, "raman_active": true, "kinetic_energy": "Bi 97%"}, {"frequency_cm-1": 131, "symmetry": "A1 (∥ c)", "relative_intensity": 0, "raman_active": true, "kinetic_energy": "O 95%"}, {"frequency_cm-1": 133, "symmetry": "B2 (∥ b)", "relative_intensity": 0, "raman_active": true, "kinetic_energy": "O 77%, Bi 21%"}, {"frequency_cm-1": 134, "symmetry": "B1 (∥ a)", "relative_intensity": 1, "raman_active": true, "kinetic_energy": "O 85%"}, {"frequency_cm-1": 140, "symmetry": "A1 (∥ c)", "relative_intensity": 6, "raman_active": true, "kinetic_energy": "Bi 66%, O 33%"}, {"frequency_cm-1": 143, "symmetry": "A2", "relative_intensity": null, "raman_active": true, "kinetic_energy": "O 79%"}, {"frequency_cm-1": 148, "symmetry": "A1 (∥ c)", "relative_intensity": 0, "raman_active": true, "kinetic_energy": "Bi 52%, O 35%"}, {"frequency_cm-1": 150, "symmetry": "B2 (∥ b)", "relative_intensity": 2, "raman_active": true, "kinetic_energy": "Bi 89%"}, {"frequency_cm-1": 155, "symmetry": "B1 (∥ a)", "relative_intensity": 0, "raman_active": true, "kinetic_energy": "Bi 80%, W 16%"}, {"frequency_cm-1": 159, "symmetry": "B2 (∥ b)", "relative_intensity": 0, "raman_active": true, "kinetic_energy": "Bi 82%, O 15%"}, {"frequency_cm-1": 160, "symmetry": "B1 (∥ a)", "relative_intensity": 0, "raman_active": true, "kinetic_energy": "Bi 97%"}, {"frequency_cm-1": 173, "symmetry": "A2", "relative_intensity": null, "raman_active": true, "kinetic_energy": "W 66%, O 33%"}, {"frequency_cm-1": 177, "symmetry": "B1 (∥ a)", "relative_intensity": 0, "raman_active": true, "kinetic_energy": "W 61%, O 23%, Bi 16%"}, {"frequency_cm-1": 182, "symmetry": "B2 (∥ b)", "relative_intensity": 3, "raman_active": true, "kinetic_energy": "W 66%, O 30%"}, {"frequency_cm-1": 183, "symmetry": "A1 (∥ c)", "relative_intensity": 0, "raman_active": true, "kinetic_energy": "W 69%, O 31%"}, {"frequency_cm-1": 193, "symmetry": "A2", "relative_intensity": null, "raman_active": true, "kinetic_energy": "W 78%, O 22%"}, {"frequency_cm-1": 194, "symmetry": "B1 (∥ a)", "relative_intensity": 0, "raman_active": true, "kinetic_energy": "W 76%, O 22%"}, {"frequency_cm-1": 211, "symmetry": "A1 (∥ c)", "relative_intensity": 0, "raman_active": true, "kinetic_energy": "O 66%, Bi 33%"}, {"frequency_cm-1": 212, "symmetry": "A1 (∥ c)", "relative_intensity": 1, "raman_active": true, "kinetic_energy": "O 64%, Bi 35%"}, {"frequency_cm-1": 232, "symmetry": "B1 (∥ a)", "relative_intensity": 87, "raman_active": true, "kinetic_energy": "O 89%"}, {"frequency_cm-1": 234, "symmetry": "B1 (∥ a)", "relative_intensity": 10, "raman_active": true, "kinetic_energy": "O 92%"}, {"frequency_cm-1": 246, "symmetry": "A2", "relative_intensity": null, "raman_active": true, "kinetic_energy": "O 87%"}, {"frequency_cm-1": 249, "symmetry": "B2 (∥ b)", "relative_intensity": 4, "raman_active": true, "kinetic_energy": "O 91%"}, {"frequency_cm-1": 255, "symmetry": "B1 (∥ a)", "relative_intensity": 17, "raman_active": true, "kinetic_energy": "O 92%"}, {"frequency_cm-1": 258, "symmetry": "A1 (∥ c)", "relative_intensity": 2, "raman_active": true, "kinetic_energy": "O 92%"}, {"frequency_cm-1": 261, "symmetry": "B2 (∥ b)", "relative_intensity": 0, "raman_active": true, "kinetic_energy": "O 93%"}, {"frequency_cm-1": 270, "symmetry": "A1 (∥ c)", "relative_intensity": 98, "raman_active": true, "kinetic_energy": "O 91%"}, {"frequency_cm-1": 287, "symmetry": "B2 (∥ b)", "relative_intensity": 10, "raman_active": true, "kinetic_energy": "O 91%"}, {"frequency_cm-1": 288, "symmetry": "A1 (∥ c)", "relative_intensity": 7, "raman_active": true, "kinetic_energy": "O 93%"}, {"frequency_cm-1": 288, "symmetry": "B1 (∥ a)", "relative_intensity": 14, "raman_active": true, "kinetic_energy": "O 92%"}, {"frequency_cm-1": 289, "symmetry": "A2", "relative_intensity": null, "raman_active": true, "kinetic_energy": "O 91%"}, {"frequency_cm-1": 293, "symmetry": "A2", "relative_intensity": null, "raman_active": true, "kinetic_energy": "O 93%"}, {"frequency_cm-1": 297, "symmetry": "B2 (∥ b)", "relative_intensity": 2, "raman_active": true, "kinetic_energy": "O 99%"}, {"frequency_cm-1": 302, "symmetry": "B2 (∥ b)", "relative_intensity": 20, "raman_active": true, "kinetic_energy": "O 94%"}, {"frequency_cm-1": 303, "symmetry": "A1 (∥ c)", "relative_intensity": 34, "raman_active": true, "kinetic_energy": "O 88%"}, {"frequency_cm-1": 304, "symmetry": "A2", "relative_intensity": null, "raman_active": true, "kinetic_energy": "O 89%"}, {"frequency_cm-1": 305, "symmetry": "B1 (∥ a)", "relative_intensity": 7, "raman_active": true, "kinetic_energy": "O 92%"}, {"frequency_cm-1": 307, "symmetry": "B1 (∥ a)", "relative_intensity": 15, "raman_active": true, "kinetic_energy": "O 85%"}, {"frequency_cm-1": 312, "symmetry": "A2", "relative_intensity": null, "raman_active": true, "kinetic_energy": "O 95%"}, {"frequency_cm-1": 315, "symmetry": "B2 (∥ b)", "relative_intensity": 6, "raman_active": true, "kinetic_energy": "O 87%"}, {"frequency_cm-1": 323, "symmetry": "A2", "relative_intensity": null, "raman_active": true, "kinetic_energy": "O 98%"}, {"frequency_cm-1": 331, "symmetry": "B1 (∥ a)", "relative_intensity": 0, "raman_active": true, "kinetic_energy": "O 99%"}, {"frequency_cm-1": 340, "symmetry": "A2", "relative_intensity": null, "raman_active": true, "kinetic_energy": "O 97%"}, {"frequency_cm-1": 345, "symmetry": "A1 (∥ c)", "relative_intensity": 0, "raman_active": true, "kinetic_energy": "O 96%"}, {"frequency_cm-1": 354, "symmetry": "B2 (∥ b)", "relative_intensity": 94, "raman_active": true, "kinetic_energy": "O 79%, W 19%"}, {"frequency_cm-1": 355, "symmetry": "A1 (∥ c)", "relative_intensity": 0, "raman_active": true, "kinetic_energy": "O 98%"}, {"frequency_cm-1": 383, "symmetry": "A1 (∥ c)", "relative_intensity": 0, "raman_active": true, "kinetic_energy": "O 99%"}, {"frequency_cm-1": 390, "symmetry": "A1 (∥ c)", "relative_intensity": 0, "raman_active": true, "kinetic_energy": "O 99%"}, {"frequency_cm-1": 409, "symmetry": "A1 (∥ c)", "relative_intensity": 0, "raman_active": true, "kinetic_energy": "O 88%"}, {"frequency_cm-1": 412, "symmetry": "B1 (∥ a)", "relative_intensity": 0, "raman_active": true, "kinetic_energy": "O 99%"}, {"frequency_cm-1": 414, "symmetry": "B2 (∥ b)", "relative_intensity": 4, "raman_active": true, "kinetic_energy": "O 95%"}, {"frequency_cm-1": 415, "symmetry": "A2", "relative_intensity": null, "raman_active": true, "kinetic_energy": "O 100%"}, {"frequency_cm-1": 418, "symmetry": "B2 (∥ b)", "relative_intensity": 2, "raman_active": true, "kinetic_energy": "O 99%"}, {"frequency_cm-1": 420, "symmetry": "B1 (∥ a)", "relative_intensity": 3, "raman_active": true, "kinetic_energy": "O 99%"}, {"frequency_cm-1": 421, "symmetry": "A1 (∥ c)", "relative_intensity": 0, "raman_active": true, "kinetic_energy": "O 100%"}, {"frequency_cm-1": 426, "symmetry": "A2", "relative_intensity": null, "raman_active": true, "kinetic_energy": "O 99%"}, {"frequency_cm-1": 436, "symmetry": "B2 (∥ b)", "relative_intensity": 0, "raman_active": true, "kinetic_energy": "O 98%"}, {"frequency_cm-1": 438, "symmetry": "B1 (∥ a)", "relative_intensity": 14, "raman_active": true, "kinetic_energy": "O 98%"}, {"frequency_cm-1": 446, "symmetry": "B1 (∥ a)", "relative_intensity": 2, "raman_active": true, "kinetic_energy": "O 99%"}, {"frequency_cm-1": 454, "symmetry": "A2", "relative_intensity": null, "raman_active": true, "kinetic_energy": "O 100%"}, {"frequency_cm-1": 455, "symmetry": "A2", "relative_intensity": null, "raman_active": true, "kinetic_energy": "O 100%"}, {"frequency_cm-1": 502, "symmetry": "B2 (∥ b)", "relative_intensity": 73, "raman_active": true, "kinetic_energy": "O 98%"}, {"frequency_cm-1": 520, "symmetry": "B1 (∥ a)", "relative_intensity": 0, "raman_active": true, "kinetic_energy": "O 97%"}, {"frequency_cm-1": 532, "symmetry": "B1 (∥ a)", "relative_intensity": 0, "raman_active": true, "kinetic_energy": "O 98%"}, {"frequency_cm-1": 538, "symmetry": "A2", "relative_intensity": null, "raman_active": true, "kinetic_energy": "O 95%"}, {"frequency_cm-1": 553, "symmetry": "A2", "relative_intensity": null, "raman_active": true, "kinetic_energy": "O 98%"}, {"frequency_cm-1": 592, "symmetry": "B2 (∥ b)", "relative_intensity": 0, "raman_active": true, "kinetic_energy": "O 95%"}, {"frequency_cm-1": 603, "symmetry": "B1 (∥ a)", "relative_intensity": 13, "raman_active": true, "kinetic_energy": "O 91%", "motion": "stretches W–O"}, {"frequency_cm-1": 609, "symmetry": "A2", "relative_intensity": null, "raman_active": true, "kinetic_energy": "O 93%", "motion": "stretches W–O"}, {"frequency_cm-1": 682, "symmetry": "B2 (∥ b)", "relative_intensity": 53, "raman_active": true, "kinetic_energy": "O 91%", "motion": "stretches W–O"}, {"frequency_cm-1": 686, "symmetry": "B1 (∥ a)", "relative_intensity": 12, "raman_active": true, "kinetic_energy": "O 95%", "motion": "stretches W–O"}, {"frequency_cm-1": 688, "symmetry": "A2", "relative_intensity": null, "raman_active": true, "kinetic_energy": "O 95%", "motion": "stretches W–O"}, {"frequency_cm-1": 700, "symmetry": "A2", "relative_intensity": null, "raman_active": true, "kinetic_energy": "O 96%", "motion": "stretches W–O"}, {"frequency_cm-1": 700, "symmetry": "B1 (∥ a)", "relative_intensity": 100, "raman_active": true, "kinetic_energy": "O 96%", "motion": "stretches W–O"}, {"frequency_cm-1": 728, "symmetry": "A1 (∥ c)", "relative_intensity": 85, "raman_active": true, "kinetic_energy": "O 96%", "motion": "stretches W–O"}, {"frequency_cm-1": 728, "symmetry": "B2 (∥ b)", "relative_intensity": 0, "raman_active": true, "kinetic_energy": "O 96%", "motion": "stretches W–O"}, {"frequency_cm-1": 765, "symmetry": "A1 (∥ c)", "relative_intensity": 1, "raman_active": true, "kinetic_energy": "O 89%", "motion": "stretches W–O"}, {"frequency_cm-1": 800, "symmetry": "B2 (∥ b)", "relative_intensity": 0, "raman_active": true, "kinetic_energy": "O 99%", "motion": "stretches W–O"}, {"frequency_cm-1": 801, "symmetry": "A1 (∥ c)", "relative_intensity": 4, "raman_active": true, "kinetic_energy": "O 99%", "motion": "stretches W–O"}, {"frequency_cm-1": 819, "symmetry": "B2 (∥ b)", "relative_intensity": 3, "raman_active": true, "kinetic_energy": "O 92%", "motion": "stretches W–O"}, {"frequency_cm-1": 826, "symmetry": "A1 (∥ c)", "relative_intensity": 4, "raman_active": true, "kinetic_energy": "O 91%", "motion": "stretches W–O"}, {"frequency_cm-1": 985, "symmetry": "B1 (∥ a)", "relative_intensity": 0, "raman_active": true, "kinetic_energy": "O 98%", "motion": "stretches W–O"}, {"frequency_cm-1": 985, "symmetry": "A2", "relative_intensity": null, "raman_active": true, "kinetic_energy": "O 98%", "motion": "stretches W–O"}]}, "ground_state": {"method": "r²SCAN", "program": "dft", "energy_above_hull_meV_per_atom": 0, "magnetic_order": "none"}, "notes_on_the_results": {"notes": ["The second strongest line, at 270 cm⁻¹, is 98% as strong as the strongest, so a small error could make them change places.", "The Born charges, as means over directions and each element's atoms, are 4.67 for Bi, 7.47 for W and −2.80 for O. A line's dipole needn't follow from the mean Born charges, since their principal values run from −5.35 to −1.09 for O.", "The remaining notes are on the crystal's structure and ground state.", "Without spin–orbit coupling, a wide gap in r²SCAN of an oxide of Bi is typically within about 10% of the measured edge of absorption."]}, "run_times": {"this_property": ["r²SCAN DFPT Γ-point phonons, permittivity and Born charges with their ground state (36 atoms, 32 k-points, further k-points of its own for the field's response): 10 s on one H100 GPU."]}}